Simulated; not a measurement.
{"formula": "CsV2MoO8", "space_group": "P-1", "property": "magnetic ordering temperature, exchange couplings and magnons", "method": {"name": "r²SCAN+U (U = 1 eV on V and 2.7 eV on Mo) fit to collinear orders' energies, with a classical Monte Carlo", "program": "The DFT code and UppASD 6.0.2", "known_error": "On oxides and fluorides with a U it was mostly too low, and came within a quarter of the measured ordering temperature for 7 of 9 in our first test but only 1 of 11 in a second, where it gave 0.1 to 2 times the measured one, and it was far too high for a ferromagnetic iodide."}, "notes": ["The couplings are from the energies of collinear orders, with the relaxed crystal held. 14 runs were made, in cells of up to 48 atoms. The k-meshes have 12 to 36 points.", "The Curie–Weiss temperature is much rougher than an ordering temperature, and can have the wrong sign where couplings compete.", "A coupling's neighbours are the number of such pairs that an atom of its first site has, on average.", "With the same couplings, quantum spins S would have mean-field and Curie–Weiss temperatures (S + 1)/S times as large as these classical ones.", "With a U the couplings and magnons may still be too strong. Classical spins order too low, which can hide that in the temperature.", "The remaining notes are on the crystal's structure and ground state.", "The gap in r²SCAN+U may be too narrow, but a U on Mo or W can also open a gap in a crystal that is really a metal.", "r²SCAN+U can choose the wrong magnetic order, or give one to a crystal that really has none.", "A U can give moments to a compound with one d electron that really has none, as it does the metal SrVO₃, and VO₂, whose ions really pair.", "With a U, an order of the d orbitals can distort a crystal far more than it really does."], "caution": "Some of these results are doubtful; see the notes after them.", "values": {"neel_temperature_K": 22, "mean_field_temperature_K": 54, "curie_weiss_temperature_K": -11, "model_keeps_the_order": true, "magnon_bandwidth_meV": 39, "fastest_magnon_speed_km_per_s": 16, "mean_spins_with_what_they_induce_μB": {"Mo": 1.0}, "chief_couplings": [{"pair": "Mo–Mo", "distance_Å": 5.39, "neighbours": 2, "spins": "opposed", "J_meV": 0.27}, {"pair": "Mo–Mo", "distance_Å": 5.43, "neighbours": 2, "spins": "opposed", "J_meV": -4.49}, {"pair": "Mo–Mo", "distance_Å": 5.6, "neighbours": 2, "spins": "parallel", "J_meV": 2.83}]}, "structure": {"cell": {"a": 5.395, "b": 5.426, "c": 8.459, "alpha": 86.92, "beta": 87.64, "gamma": 62.38}, "sites": [["Cs", "1a", 0, 0, 0], ["V", "2i", 0.3588, 0.3632, 0.3074], ["Mo", "1b", 0, 0, 0.5], ["O", "2i", 0.2001, 0.2124, 0.4282], ["O", "2i", 0.2183, 0.715, 0.3436], ["O", "2i", 0.2725, 0.8064, 0.6553], ["O", "2i", 0.314, 0.3332, 0.123]], "relaxed_in": "r²SCAN+U (U = 1 eV on V and 2.7 eV on Mo)", "starting_structure": "a calculated one from the Alexandria database"}, "ground_state": {"method": "r²SCAN+U", "program": "dft", "energy_above_hull_meV_per_atom": 19, "magnetic_order": "antiferromagnetic"}, "notes_on_the_results": {"notes": ["They are fitted to E = −Σ J e·e over pairs of unit vectors, so a positive J favours parallel spins. There are 5 couplings, out to 9.3 Å, which take in those of longer bonds. Of the couplings, 2 are too small to tell from none, and taken as none. The fit misses the energies by 0.02 meV per spin, where those energies span 15 meV per spin.", "All of one atom's couplings add up to: Mo +14.1 meV. In such a sum each counts as positive where it favours this order. In the model, parallel spins lie 8.4 meV per spin above this order, with the structure held.", "In the model this order is stable against every small turn, so no spiral, canting or other order lies lower.", "In one direction its order has next to no stiffness, since its layers or chains are hardly coupled or since couplings cancel, and a lone layer or chain of such spins never quite orders. So the Monte Carlo's figure is only an estimate: the temperature at which the order spreads across the finite sample that was simulated, or across one of its layers. Whether and where the real crystal orders would depend on its anisotropy and on quantum fluctuations, which are left out.", "The magnons are from linear spin-wave theory without anisotropy. The long waves' speed in the slowest direction couldn't be settled.", "The remaining notes are on the crystal's structure and ground state.", "The crystal's relaxation began in space group P-3m1 with 12 atoms in the primitive cell, and didn't keep that symmetry."]}, "run_times": {"this_property": ["r²SCAN+U single point, 14 runs (spin-polarised): from 10 s (24 atoms, 36 k-points) to 46 s (48 atoms, 18 k-points) on 16 vCPUs, summing to 6.5 min.", "UppASD, classical Heisenberg Monte Carlo temperature scan with the model's ground state and spin waves (2 spins and 6 couplings per cell, supercells of some thousands of spins): 16 s on 16 vCPUs (Intel Xeon).", "Together these used 1.8 vCPU-hours."]}}